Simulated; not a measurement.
{"formula": "Y10Ga3Bi3", "space_group": "P-62m", "property": "electric field gradients and quadrupole couplings", "method": {"name": "r²SCAN", "program": "dft", "known_error": "In our tests on 74 crystals, none a known magnet or with a U, 83 quadrupole couplings lay typically 10% from the measured ones, but small ones can be far off, and in four salts with nearly degenerate d orbitals Fe's Mössbauer splittings were mostly 1.6 to 3 times too large."}, "notes": ["The gradients are for atoms at rest. Vzz is the tensor's principal value of largest size. A coupling is the size of eQVzz/h, for the isotope's tabulated quadrupole moment Q (Stone, IAEA, INDC(NDS)-0833, 2021, and for Bi arXiv:2503.19488). A site's number counts its element's sites in the structure's order. The gradients are calculated with harder PAW data than usual, which can change the gradients at elements other than Bi by about a tenth.", "Spin–orbit coupling is left out, which can move the gradients at and beside Bi. In our tests it moved some heavy elements' by next to nothing, and Bi's in Bi₂Se₃ by over half.", "The gradients are those of the magnetic state, whose order, uneven filling of the orbitals or slight distortion can give a site a gradient or an asymmetry that the structure's symmetry forbids. Where it makes a site's atoms differ, the largest is given. An NQR line leaves out the hyperfine field of that order, which would split it."], "caution": "Some of these results are doubtful; see the notes after them.", "structure": {"cell": {"a": 8.835, "c": 6.586}, "sites": [["Y", "3f", 0.2401, 0, 0], ["Y", "3g", 0.7621, 0, 0.5], ["Y", "4h", "1/3", "2/3", 0.2358], ["Ga", "3f", 0.6077, 0, 0], ["Bi", "3g", 0.3979, 0, 0.5]], "relaxed_in": "r²SCAN", "starting_structure": "a calculated one from the Alexandria database"}, "values": {"sites": {"Y1": {"Vzz_1e21_V_per_m2": -7.63, "asymmetry": 0.74}, "Y2": {"Vzz_1e21_V_per_m2": -1.09, "asymmetry": 0.27}, "Y3": {"Vzz_1e21_V_per_m2": 1.26, "asymmetry": 0.0}, "Ga": {"Vzz_1e21_V_per_m2": 6.11, "asymmetry": 0.27, "isotope": "69Ga", "quadrupole_coupling_size_MHz": 25.2, "highest_NQR_line_MHz": 12.8}, "Bi": {"Vzz_1e21_V_per_m2": 24.6, "asymmetry": 0.38, "Vzz_axis": "along c", "isotope": "209Bi", "quadrupole_coupling_size_MHz": 251, "highest_NQR_line_MHz": 41.4}}}, "ground_state": {"method": "r²SCAN", "program": "dft", "energy_above_hull_meV_per_atom": 18, "magnetic_order": "ferromagnetic", "kind_of_order_is_decided_in_this_method": false}, "notes_on_the_results": {"notes": ["By Löwdin's projections, Bi's p orbital along the axis of Vzz holds 1.22 electrons, and the two across it 1.30 each on average. These counts move charge from anions to cations, so they compare only between sites with like neighbours, and to about 0.03 electron. In our tests an imbalance of under 0.2 electron followed the gradient poorly.", "At Y1, Y2, Y3 and Ga, a coarser mesh of k-points may change the gradient by up to a quarter, or by 0.04 × 10²¹ V/m² where it is small.", "The remaining notes are on the crystal's structure and ground state.", "The magnetic order is undecided, since the lowest states are too close to rank with confidence. DFT often gives a metal weak moments that the real one lacks, so this one's may not be real."]}, "run_times": {"this_property": ["r²SCAN single point with electric field gradients, 2 runs (16 atoms, spin-polarised, 800 eV cutoff): 4.4 min (640 k-points) and 6.1 min (288 k-points) on 16 vCPUs (AMD EPYC).", "r²SCAN single point (16 atoms, 288 k-points, spin-polarised): 1.8 min on 16 vCPUs (AMD EPYC).", "Together these used 3.3 vCPU-hours."]}}